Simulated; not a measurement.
{"formula": "BaPdIrO6", "space_group": "P312", "property": "electronic permittivity and Born charges", "method": {"name": "HSE06 perturbation theory, with the ions held, on the structure from r²SCAN, in its magnetic order", "program": "dft", "known_error": "In our tests of HSE06 on 15 magnetic insulators, beside four in which it gave no value or didn't finish, the electronic permittivity was typically 6% from the measured one, and no crystal's mean error was much over 10%, except in two compounds of Eu, whose values were 20 and 51% too high, but no tested crystal had a moment on a 4d or 5d metal."}, "notes": ["The indices and the reflectance, at normal incidence, hold well below the gap and above the vibrations, and the polarisability is by Clausius and Mossotti's relation. A single permittivity is a mean over directions, and the single index and the reflectance follow from the mean electronic permittivity. The principal indices are listed lowest first, and the birefringence is their spread.", "Tensors have x along a and y in the plane of a and b, and a Born tensor is that of the atom at its site's listed position, with a row for each direction of the field.", "The structure's stability wasn't tested in HSE06.", "The values leave out spin–orbit coupling.", "The remaining notes are on the crystal's structure and ground state.", "The magnetic orders were compared without spin–orbit coupling, which is strong on Ir, and can change which is lowest.", "r²SCAN can choose the wrong magnetic order, or give one to a crystal that really has none."], "caution": "Some of these results are doubtful; see the notes after them.", "values": {"electronic_permittivity": 6.49, "refractive_index": 2.55, "principal_refractive_indices": [1.939, 2.802, 2.802], "birefringence": 0.862, "reflectance_below_the_gap": 0.19, "electronic_polarisability_Å3_per_formula_unit": 21.1, "electronic_permittivity_tensor": [[7.85, 0, 0], [0, 7.85, 0], [0, 0, 3.76]], "born_charges_e": [{"site": "Ba", "mean": 3.14, "tensor": [[2.5, 0, 0], [0, 2.5, 0], [0, 0, 4.41]]}, {"site": "Pd", "mean": 4.12, "tensor": [[5.71, 0, 0], [0, 5.71, 0], [0, 0, 0.93]]}, {"site": "Ir", "mean": 6.33, "tensor": [[7.88, 0, 0], [0, 7.88, 0], [0, 0, 3.23]]}, {"site": "O", "mean": -2.26, "tensor": [[-1.23, 0.96, 0.56], [-0.44, -4.14, 0.87], [0.61, 0.32, -1.43]]}]}, "structure": {"cell": {"a": 5.228, "c": 5.766}, "sites": [["Ba", "1a", 0, 0, 0], ["Pd", "1d", "1/3", "2/3", 0.5], ["Ir", "1f", "2/3", "1/3", 0.5], ["O", "6l", 0.3784, 0.0094, 0.6859]], "relaxed_in": "r²SCAN", "starting_structure": "a calculated one from the Alexandria database"}, "ground_state": {"method": "r²SCAN", "program": "dft", "energy_above_hull_meV_per_atom": 11, "magnetic_order": "antiferromagnetic"}, "notes_on_the_results": {"notes": ["Where the gap without exact exchange is narrow or closed, as it is here, HSE06's electronic permittivity can be far off.", "The remaining notes are on the crystal's structure and ground state.", "Without a U, the gap in r²SCAN of a compound with moments on an open d shell can be several times too narrow."]}, "run_times": {"this_property": ["HSE06 single point (18 atoms, 48 k-points, spin-polarised): 61 s on 16 vCPUs (Intel Xeon).", "HSE06 DFPT permittivity and Born charges with their ground state (18 atoms, 48 k-points, further k-points of its own for the field's response, spin-polarised): 5.4 min on 32 vCPUs (Intel Xeon).", "Together these used 3.2 vCPU-hours."]}}